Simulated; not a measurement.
{"formula": "CsAcMo2O7", "space_group": "P4/mmm", "property": "magnetic ground state among collinear orders", "method": {"name": "r²SCAN+U (U = 2.7 eV on Mo)", "program": "dft", "known_error": "On oxides and halides with a U in our tests, it told rightly whether a magnet has a net moment or is an antiferromagnet in 158 of 184, missed measured ordered moments by 0.3 μB on average, and gave an order to 10 of 11 that really have none."}, "notes": ["The moments are spins alone, and a site's is that within a sphere whose radius is about 0.4 of its atom's shortest bond. That holds only a third to three quarters of a 4d or 5d ion's spin.", "A label such as O2 counts that element's sites, in the structure's order.", "The values with spin–orbit coupling rest on a further run, with no atom moved and the spins started along c. All the others leave it out.", "The gap in r²SCAN+U may be too narrow, but a U on Mo or W can also open a gap in a crystal that is really a metal.", "A U can give moments to a compound with one d electron that really has none, as it does the metal SrVO₃, and VO₂, whose ions really pair."], "caution": "Some of these results are doubtful; see the notes after them.", "structure": {"cell": {"a": 3.966, "c": 10.848}, "sites": [["Cs", "1a", 0, 0, 0], ["Ac", "1b", 0, 0, 0.5], ["Mo", "2h", 0.5, 0.5, 0.2995], ["O", "1d", 0.5, 0.5, 0.5], ["O", "2h", 0.5, 0.5, 0.1404], ["O", "4i", 0, 0.5, 0.3317]], "relaxed_in": "r²SCAN+U (U = 2.7 eV on Mo)", "starting_structure": "a calculated one from the Alexandria database"}, "values": {"magnetic_order": "antiferromagnetic", "kind_of_order_is_decided_in_this_method": true, "net_moment_μB_per_formula_unit": 0.0, "site_moments_μB": {"Mo": [0.41, -0.41], "O2": [0.06, -0.06]}, "with_spin_orbit": {"sizes_of_spin_moments_μB": {"Mo": 0.41}}, "without_it_on_the_same_k_points": {"sizes_of_spin_moments_μB": {"Mo": 0.41}}, "list_of_orders": [{"order": "spins opposed in all of the Mo–Mo pairs at 3.97 Å, all at 4.36 Å and all at 6.50 Å", "energy_meV_per_magnetic_atom": -121}, {"order": "the ground state's order (spins opposed in all of the Mo–Mo pairs at 3.97 Å, all at 4.36 Å and none at 6.50 Å)", "energy_meV_per_magnetic_atom": -121}, {"order": "spins opposed in all of the Mo–Mo pairs at 3.97 Å, none at 4.36 Å and none at 6.50 Å", "energy_meV_per_magnetic_atom": -120}, {"order": "spins opposed in all of the Mo–Mo pairs at 3.97 Å, none at 4.36 Å and all at 6.50 Å", "energy_meV_per_magnetic_atom": -120}, {"order": "parallel spins", "energy_meV_per_magnetic_atom": 0}]}, "ground_state": {"method": "r²SCAN+U", "program": "dft", "energy_above_hull_meV_per_atom": 0}, "notes_on_the_results": {"notes": ["By their coarse meshes of k-points, the list's energies can be several meV off.", "Spins are opposed in all of the Mo–Mo pairs at 3.97 Å and in all at 4.35 Å. The spins form (111) layers 1.1 to 1.6 Å apart, two up and two down. The pairs that O bridges at over 140° are Mo–O–Mo at 3.97 Å (160°) and 4.35 Å (180°), all opposed.", "This is the lowest state found from 13 collinear starts. The list's distances and energies, per Mo, are from rougher runs with fewer k-points, on the structure relaxed from parallel spins. With the two compared states relaxed and with the full k-points, this state lies 123 meV per Mo below parallel spins. The list leaves out further states, from −67 up.", "The electrons with a U may settle in several states, and this is the lowest that a search found in this cell."]}}